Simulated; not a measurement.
{"formula": "Ag3ZnAl2", "space_group": "Pmmn", "property": "Bader charges", "method": {"name": "r²SCAN, with Bader's analysis of the density", "program": "our DFT code", "known_error": "In our tests on over 100 crystals, our DFT code's and VASP's mean charges of an element differed by 0.01 e in the median, and by about 0.3 e at most, in perchlorates, where our DFT code's match a calculation with all the electrons."}, "notes": ["A Bader charge is not an oxidation state: in a salt it's usually smaller, and in an alloy it also counts how the atoms share the space.", "Our own script averages the atoms' charges, and gives any maximum of the density on a bond between two like atoms of a non-metal or metalloid to those atoms.", "Electrons between the atoms, as in an electride, count as an atom's unless the density has a maximum there."], "structure": {"origin_choice": 2, "cell": {"a": 4.666, "b": 8.711, "c": 4.749}, "sites": [["Ag", "2a", 0.25, 0.25, 0.095], ["Ag", "4e", 0.25, 0.5819, 0.1025], ["Zn", "2b", 0.25, 0.75, 0.5947], ["Al", "4e", 0.25, 0.0846, 0.5894]], "relaxed_in": "r²SCAN", "starting_structure": "a calculated one from the Alexandria database"}, "values": {"mean_charges_e": {"Ag": -0.6, "Zn": 0.03, "Al": 0.88}, "mean_basin_volumes_Å3": {"Ag": 19.1, "Zn": 14.7, "Al": 12.2}}, "ground_state": {"method": "r²SCAN", "program": "our DFT code", "energy_above_hull_meV_per_atom": 10, "magnetic_order": "none"}, "run_times": {"this_property": ["Our DFT code, r²SCAN single point with Bader charges (12 atoms, 448 k-points): 34 s on 4 vCPUs (AMD EPYC)."]}}